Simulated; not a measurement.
{"formula": "CaCu2F9", "space_group": "P321", "property": "effective masses", "method": {"name": "r²SCAN without spin–orbit coupling or phonons, as the bare bands' conductivity masses, averaged over each edge's carriers at 300 K", "program": "The DFT code and BoltzTraP2 26.3.1", "known_error": "We have no test on magnets or on bands as narrow as its electrons' and holes', whose masses depend strongly on the functional, and whose real carriers often hop as small polarons."}, "notes": ["A carrier's mass is the harmonic mean over directions.", "The distance to the next band is the least at one k-point, among the states within 0.1 eV of the edge.", "The masses are averaged over magnetic domains.", "The moments are held in their order, which a real crystal may have lost at 300 K. Another order, even of nearly the same energy, can halve or double a heavy mass.", "Values are capped at 50 mₑ. A heavier mass is only rough, and the interpolation's noise can make it far too light.", "The remaining notes are on the crystal's structure and ground state.", "r²SCAN can choose the wrong magnetic order, or give one to a crystal that really has none."], "caution": "Some of these results are doubtful; see the notes after them.", "values": {"electron_mass_mₑ": 29, "electron_masses_by_direction_mₑ": {"in the ab plane": 20, "along c": "over 50"}, "electron_density_of_states_mass_mₑ": 20, "effective_density_of_conduction_states_at_300_K_per_cm3": 2.3e+21, "distance_to_the_next_conduction_band_of_its_spin_eV": 0.86, "hole_mass_mₑ": 21, "hole_masses_by_direction_mₑ": {"in the ab plane": 14, "along c": "over 50"}, "hole_density_of_states_mass_mₑ": 16, "effective_density_of_valence_states_at_300_K_per_cm3": 1.6e+21, "distance_to_the_next_valence_band_of_its_spin_eV": 0.05}, "structure": {"cell": {"a": 4.911, "c": 7.19}, "sites": [["Ca", "1a", 0, 0, 0], ["Cu", "2d", "1/3", "2/3", 0.3521], ["F", "3f", 0.6365, 0, 0.5], ["F", "6g", 0.0352, 0.365, 0.2032]], "relaxed_in": "r²SCAN", "starting_structure": "a calculated one, made by putting other elements into a structure from the Materials Project or the Crystallography Open Database and relaxing it with the learned potential PET-OMat"}, "ground_state": {"method": "r²SCAN", "program": "dft", "energy_above_hull_meV_per_atom": 77, "magnetic_order": "antiferromagnetic"}, "notes_on_the_results": {"notes": ["Electrons: 20.4 mₑ in the ab plane and 160 along c, with a harmonic mean of 28.7. Their density-of-states mass, with all bands and valleys, is 20.1 mₑ. At the edge's own wavevector, the next band of its spin lies 0.96 eV higher. Among the states within 0.1 eV of the edge, that vertical distance falls to about 0.86 eV.", "Holes: 14.1 mₑ in the ab plane and 690 along c, with a harmonic mean of 20.9. Their density-of-states mass, with all bands and valleys, is 15.9 mₑ. At the edge's own wavevector, the next band of its spin lies 0.13 eV lower. Among the states within 0.1 eV of the edge, that vertical distance falls to about 0.05 eV.", "The gap of these bands, 0.26 eV, is well under HSE06's, 0.82, but HSE06 can overstate the gaps of such compounds, so either may be the nearer.", "The real crystal may be a metal, without these band edges.", "The magnetic cell is twice as large as the crystal's primitive cell. That folds the bands, so the next band can be the same one, brought from another wavevector.", "The remaining notes are on the crystal's structure and ground state.", "In its magnetic order, a distortion strains the crystal by up to 2.0% and shifts atoms by up to 0.06 Å, which is averaged out in the structure that is given.", "Without a U, the gap in r²SCAN of a compound with moments on an open d shell can be several times too narrow."]}, "run_times": {"this_property": ["r²SCAN single point with band energies, 5 runs (24 atoms, 144 k-points, spin-polarised): from 23 s (bands at 1 k-point) to 2.4 min (bands at 320 k-points) on 16 vCPUs (AMD EPYC), summing to 7.5 min.", "BoltzTraP2, band interpolation and Boltzmann transport (24 atoms, 16 bands, 227 irreducible k-points): 5 s on 4 vCPUs (Intel Xeon).", "Together these used 2.0 vCPU-hours."]}}